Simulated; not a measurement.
{"formula": "Ni2ZnGa", "space_group": "P4/mmm", "property": "orbital make-up of the electronic states", "method": {"name": "r²SCAN, with Löwdin's projections of the states", "program": "our DFT code", "known_error": "In our tests on 61 crystals, our DFT code and VASP agreed within 0.05 eV on a centre and 1 point on a share nine times in ten, but another choice of orbitals often changes a share by 10 to 60% of itself, and typically moves a centre by 0.1 eV, or by 0.3 for an early metal's d and 0.7 for a metal's p."}, "notes": ["Our DFT code projects the states on free atoms' orbitals, made orthogonal by Löwdin's method, and our own script averages over energy, so counts and shares are approximate.", "A shell's centre is the mean energy of the middle 80% of its filled states, over all its element's atoms, and its marks are the means around their 10% and 90% points. Its count includes its share of the bonds, so a formally empty shell has one too.", "In our tests against measurement (in arXiv:1505.05245 and arXiv:2007.11150), r²SCAN put the d states of Zn and Cd 1.6 to 3.2 eV too high.", "Energies are from the Fermi level, and states are counted down to −12 eV, or −17 for Zn 3d, Ga 4s and Ga 4p. A shell may have gaps between its marks, so its centre is a mean and needn't be a level. Weight in a distant band can pull a mark far out, and the centre too.", "Densities of states are of both spins, and are converged to about 5%, except beside narrow peaks and in dips. Those at the Fermi level are averaged over about 0.1 eV, so beside a steep edge they take in its tail.", "The rest of the states lies in shells that aren't named, such as most elements' outer s, or in no orbital, as between the atoms. Most metals' empty p shells aren't projected on, so their neighbours' counts and shares take in part of that weight."], "caution": "The crystal's structure or ground state is in some doubt; see the notes after the results.", "values": {"filled_shells": {"Ni 3d": {"electrons_per_atom": 9.0, "centre_eV": -2.08, "lower_mark_eV": -3.7, "upper_mark_eV": -1.1}, "Zn 3d": {"electrons_per_atom": 9.9, "centre_eV": -7.69, "lower_mark_eV": -8.0, "upper_mark_eV": -7.0}, "Ga 4s": {"electrons_per_atom": 1.3, "centre_eV": -7.71, "lower_mark_eV": -10.4, "upper_mark_eV": -3.5}, "Ga 4p": {"electrons_per_atom": 2.8, "centre_eV": -4.53, "lower_mark_eV": -8.4, "upper_mark_eV": -1.4}}, "states_at_the_fermi_level_per_eV_per_atom": 0.65, "mean_states_per_eV_per_atom_in_ranges_from_the_fermi_level": {"−1.5 to 0 eV": 0.88, "−0.3 to 0 eV": 0.47, "0 to 0.3 eV": 0.52, "0 to 1.5 eV": 0.33}, "shares_at_the_fermi_level_percent": {"Ni 3d": 69, "Ga 4p": 17, "Ga 4s": 2, "the rest": 11}, "states_at_the_fermi_level_per_eV_per_atom_of_its_element": {"Ni 3d": 0.9, "Zn 3d": 0.012, "Ga 4s": 0.05, "Ga 4p": 0.45}}, "structure": {"cell": {"a": 3.847, "c": 3.175}, "sites": [["Ni", "2e", 0, 0.5, 0.5], ["Zn", "1a", 0, 0, 0], ["Ga", "1c", 0.5, 0.5, 0]], "relaxed_in": "r²SCAN", "starting_structure": "a calculated one from the Open Quantum Materials Database"}, "ground_state": {"method": "r²SCAN", "program": "our DFT code", "energy_above_hull_meV_per_atom": 11, "magnetic_order": "none"}, "notes_on_the_results": {"notes": ["Within 1.5 eV of the Fermi level the density of states, per eV and atom and averaged over about 0.1 eV, is highest (3.01) at the lower end of that range. Within 1.5 eV of the Fermi level it is lowest (0.20) at the upper end of that range.", "The remaining notes are on the crystal's structure and ground state.", "Another structure of this formula, one from the Materials Project in space group Fm-3m, lies 8 meV per atom below the crystal."]}, "run_times": {"this_property": ["Our DFT code, r²SCAN single point with density of states (4 atoms, 891 k-points, 6,069-point k-mesh for the density of states): 33 s on 4 vCPUs (Intel Xeon)."]}}